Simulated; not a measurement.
{"material": "amorphous Hf₆₀Ta₂₉Al₁₁ oxide", "nominal_atomic_percent": {"Al": 3.56, "Hf": 19.42, "O": 67.64, "Ta": 9.39}, "how_its_cells_were_made": "The learned potential PET-MAD-S 1.6 cooled 6 melts of about 100 atoms (starting temperature 4300 to 4500 K) at 96 to 99 K/ps, with its pressure corrected to DFT's, to 45% of their starting temperature, and then to 300 K in a few ps. VASP, in r²SCAN+rVV10 without spin, then relaxed each glass's atoms and volume at 0 K. Springs kept the hot anions from pairing. So fast a quench leaves more disorder than a real glass has, and the composition may really crystallise or unmix.", "cell": "Number 2 of 6. One cell's values scatter about the glass's.", "atoms_in_the_cell": {"Al": 4, "Hf": 19, "O": 69, "Ta": 10}, "structure": {"method": "A learned potential's quench, last relaxed in r²SCAN+rVV10 by our DFT code.", "cubic_cell_side_angstrom": 10.873, "positions_angstrom": {"Al": [[1.31, 4.87, 1.78], [4.92, 0.52, 8.8], [1.42, 9.87, 7.36], [9.82, 9.15, 5.91]], "Hf": [[4.33, 8.01, 8.3], [2.71, 2.28, 10.82], [9.89, 2.73, 9.89], [4.94, 5.25, 2.5], [3.2, 8.84, 2.95], [9.92, 3.13, 4.11], [1.11, 0.5, 4.71], [7.8, 0.5, 4.84], [1.43, 5.33, 9.39], [2.49, 3.83, 4.89], [6.29, 7.46, 0.09], [0.13, 0.26, 1.76], [9.04, 5.52, 0.71], [10.19, 5.78, 6.96], [6.94, 9.54, 7.73], [2.47, 9.8, 10.41], [7.98, 0.03, 10.65], [10.71, 6.33, 3.86], [4.38, 3.91, 7.84]], "O": [[2.85, 1.69, 4.44], [0.95, 4.32, 3.48], [0.61, 4.4, 7.73], [4.36, 8.46, 10.39], [7.58, 6.87, 1.65], [1.45, 5.66, 5.53], [6.03, 1.41, 4.09], [10.42, 4.69, 10.21], [8.99, 4.11, 2.59], [9.33, 7.77, 3.52], [8.58, 1.66, 3.24], [7.43, 5.84, 10.11], [2.53, 9.2, 8.48], [7.12, 9.2, 0.7], [6.99, 1.19, 1.05], [3.78, 7.73, 4.58], [3.3, 7.06, 6.85], [2.34, 8.51, 1.11], [1.03, 2.17, 9.35], [3.59, 0.54, 9.92], [9.94, 2.25, 7.77], [3.03, 6.66, 9.44], [8.12, 1.84, 9.24], [1.4, 3.36, 0.89], [9.78, 1.21, 0.32], [8.82, 7.07, 7.88], [2.98, 5.6, 2.12], [0.48, 9.42, 10.1], [4.82, 2.07, 8.1], [0.6, 2.61, 5.47], [4.59, 7.67, 1.96], [8.11, 9.49, 6.08], [4.99, 5.82, 0.43], [10.69, 7.54, 5.71], [6.54, 3.84, 7.81], [1.79, 9.42, 5.68], [5.78, 6.18, 3.97], [4.01, 3.69, 3.56], [7.03, 5.96, 6.22], [9.45, 9.84, 1.55], [5.23, 5.9, 8.09], [10.05, 10.69, 4.99], [8.56, 2.48, 5.58], [1.4, 10.19, 3.1], [0.24, 1.63, 3.17], [9.54, 7.33, 10.68], [2.68, 3.16, 6.85], [8.79, 4.52, 7.83], [7.36, 9.83, 3.54], [1.71, 0.52, 0.61], [6.45, 10.82, 9.41], [4.09, 10.61, 2.98], [1.47, 0.67, 6.92], [3.09, 3.93, 9.47], [4.06, 2.09, 1.42], [8.38, 3.56, 0.26], [6.23, 3.75, 2.18], [1.53, 7.51, 3.61], [8.63, 9.58, 9.12], [9.77, 5.01, 5.12], [4.22, 4.79, 5.9], [4.88, 9.98, 7.78], [10.64, 9.38, 7.48], [10.64, 5.9, 1.91], [0.45, 6.87, 8.44], [6.46, 7.89, 8.95], [5.7, 8.13, 6.58], [1.55, 6.01, 0.35], [7.16, 0.83, 6.85]], "Ta": [[7.93, 2.51, 7.45], [10.11, 8.31, 9.23], [0.97, 2.45, 7.44], [4.38, 1.6, 3.22], [8.19, 8.7, 2.37], [7.25, 5.79, 8.17], [2.06, 7.49, 5.49], [3.3, 6.86, 0.5], [7.7, 2.72, 1.85], [5.28, 6.47, 5.74]]}}, "density": {"method": "The volume that VASP's r²SCAN+rVV10 gave after the learned potential's quench.", "known_error": "It was 4% from the measured density (root mean square) in 45 oxide glasses and dense films.", "g_per_cm3": 8.28}, "thermal_conductivity": {"method": "Calculated by the harmonic theory of Allen and Feldman, in r²SCAN+rVV10 without spin, by our plane-wave PAW DFT code. That relaxed the cell's atoms again at its volume, to 0.003 eV/Å, and found its force constants by perturbation theory, at 500 eV and Γ. They were interpolated to 4×4×4 wavevectors, with the long-ranged forces of the Born charges. A mode's diffusivity sums its couplings to the others by the heat flux, and we gave that sum's delta function a Gaussian's standard deviation of 1.1 meV, which is four spacings of the lower half of the modes. The modes have Bose–Einstein statistics, and the structure is frozen at every temperature. Anharmonicity, the long free paths of sound waves, any electrons' heat and a film's interfaces are left out.", "known_error": "It usually reads low, and it failed its check on films. For about 55 bulk oxide glasses at room temperature, it gave a median 0.8 of the measured value, and 0.65 to 1.1 for eight in ten. About a quarter of those were measured as diffusivities, which we multiplied by our own heat capacities. For 19 oxide and nitride films the median was 0.8 too, but that range was 0.5 to 1.6, and it predicted the changes between one laboratory's films no better than assuming none. In–Zn and In–Ga–Zn oxides read 0.45 to 0.75, and no oxide of Hf or Zr could be checked. Other temperatures are nearly unchecked, and the cold values can be much lower still, as Si₃N₄'s was at 100 K.", "at_300_k_w_per_m_k": 0.784, "along_x_y_and_z_at_300_k_w_per_m_k": [0.755, 0.795, 0.802], "by_temperature_w_per_m_k": {"100 K": 0.376, "150 K": 0.522, "200 K": 0.635, "250 K": 0.721, "300 K": 0.784, "400 K": 0.866, "500 K": 0.914, "600 K": 0.943}}, "dielectric_response": {"method": "Perturbation theory in r²SCAN+rVV10 by our DFT code, on a shifted 2×2×2 mesh, with the ions' part from the harmonic modes at Γ. One soft mode can dominate that part in a cell.", "known_error": "These weren't themselves checked against measurements. In 356 oxide cells both constants were a median 2% above those of a method in VASP, whose static constant erred by about 25% against measured oxides. That one was 1.6 to 1.8 times too high for five of nine films with much La or Zr, and only 0.4 to 0.6 of the four highest measured constants, those of Nb₂O₅, SrTa₂O₆, LaLuO₃ and a bismuth borate.", "electronic_dielectric_constant": 4.2, "static_dielectric_constant": 17.1, "mean_born_charges_e": {"Al": 3.06, "Hf": 5.08, "O": -2.42, "Ta": 5.8}}, "run_times": ["r²SCAN+rVV10 relaxation, perturbation theory with a field and Allen–Feldman sums in our DFT code (102 atoms): 756 s on 16 vCPUs (AMD EPYC)."]}